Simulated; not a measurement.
{"formula": "Ca2Rh2O7", "space_group": "Fd-3m", "property": "magnetic ground state among collinear orders", "method": {"name": "r²SCAN", "program": "dft", "known_error": "On oxides and halides that come out as metals without a U in our tests, it told rightly whether a magnet has a net moment or is an antiferromagnet in 25 of 44, and gave moments to 32 of 38 that have no magnetic order. Its competing phases and elements may have used any of our builds. Put on one zero, their energies agreed within 0.13 meV per atom in nine of ten, but about one magnetic run in fifty ended in another state."}, "notes": ["The moments are spins alone, and a site's is that within a sphere whose radius is about 0.4 of its atom's shortest bond. That holds only a third to three quarters of a 4d or 5d ion's spin.", "A label such as O1 counts that element's sites, in the structure's order.", "Without a U, r²SCAN can turn an insulating oxide or halide with moments into a metal.", "r²SCAN can give a metal moments that are too large, or that the real one lacks, and can choose the wrong order."], "caution": "Some of these results are doubtful; see the notes after them.", "values": {"magnetic_order": "ferromagnetic", "kind_of_order_is_decided_in_this_method": true, "net_moment_μB_per_formula_unit": 4.0, "magnetisation_T": 0.35, "site_moments_μB": {"Rh": 0.84, "O1": 0.24, "O2": 0.25}, "spin_polarisation_at_fermi_level_percent": -100, "whole_band_gap_of_the_insulating_spin_eV": 1.97, "list_of_orders": [{"order": "parallel spins", "energy_meV_per_magnetic_atom": 0}, {"order": "spins opposed in 1/4 of the Rh–Rh pairs at 3.60 Å and half at 6.23 Å", "energy_meV_per_magnetic_atom": 19.6}, {"order": "spins opposed in 1/3 of the Rh–Rh pairs at 3.60 Å and 2/3 at 6.23 Å", "energy_meV_per_magnetic_atom": 23}, {"order": "spins opposed in 2/3 of the Rh–Rh pairs at 3.60 Å and 1/3 at 6.23 Å", "energy_meV_per_magnetic_atom": 37}]}, "structure": {"origin_choice": 2, "cell": {"a": 10.176}, "sites": [["Ca", "16c", 0, 0, 0], ["Rh", "16d", 0.5, 0.5, 0.5], ["O", "8a", 0.125, 0.125, 0.125], ["O", "48f", 0.4265, 0.125, 0.125]], "relaxed_in": "r²SCAN", "starting_structure": "a calculated one from the Alexandria database"}, "ground_state": {"method": "r²SCAN", "program": "dft", "energy_above_hull_meV_per_atom": 52}, "notes_on_the_results": {"notes": ["By their coarse meshes of k-points, the list's energies can be several meV off.", "The polarisation is averaged over about 0.1 eV, and is negative since it favours the minority spin.", "This is the lowest state found from 14 collinear starts. The list's distances and energies, per Rh, are from rougher runs with fewer k-points, on the structure relaxed from parallel spins. With the two compared states relaxed and with the full k-points, the best other state lies 17.5 meV per Rh higher. The list leaves out further states, from +43 up.", "The Rh ions lie on a symmetry axis and, by a rough count from the net moment, may have their d level partly filled. Uniform strains that split it led to no clearly lower state, but no run started from a Jahn–Teller distortion that alternates from ion to ion. So r²SCAN could have missed a gap that needs such a distortion, or an order of the orbitals or charges.", "It is a half-metal, with its gap in the majority spin.", "The ground state leaves out spin–orbit coupling, which is strong on Rh, and can change or remove the moments, and with them the order and any gap."]}}